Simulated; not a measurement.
{"formula": "Cd5SeS4", "space_group": "R3m", "property": "relaxed structure and formation energy", "method": {"name": "r²SCAN+rVV10", "program": "dft", "known_error": "On compounds with a large volume per atom in our tests, it missed measured formation enthalpies by 0.06 eV per atom and volumes by 1.7% on average. Its competing phases and elements may have used one too. Put on one zero, their energies agreed within 0.13 meV per atom in nine of ten, but about one magnetic run in fifty ended in another state."}, "notes": ["A learned potential took the relaxation's first steps, and DFT finished it. No distortion of lower symmetry was looked for, except any that an order of spins or orbitals brings, so the crystal may be unstable against one.", "The hull is built from a list of measured and predicted phases of these elements, in the same method. Most of those were relaxed by a learned potential and then loosely by DFT, which in a few left the potential's cell as it was.", "A label such as Cd1 counts that element's sites, in the structure's order.", "The formation energy is relative to hcp Cd, trigonal Se and orthorhombic S₈.", "Our list of phases has no other structure of this formula, so none was compared.", "The gap in r²SCAN+rVV10 is typically 20 to 30% too narrow, by our tests."], "structure": {"cell": {"a": 4.171, "c": 51.13}, "sites": [["Cd", "3a", 0, 0, 0], ["Cd", "3a", 0, 0, 0.1965], ["Cd", "3a", 0, 0, 0.3987], ["Cd", "3a", 0, 0, 0.5955], ["Cd", "3a", 0, 0, 0.7976], ["Se", "3a", 0, 0, 0.6471], ["S", "3a", 0, 0, 0.0494], ["S", "3a", 0, 0, 0.2461], ["S", "3a", 0, 0, 0.4483], ["S", "3a", 0, 0, 0.8472]], "relaxed_in": "r²SCAN+rVV10", "before_relaxation": {"source": "a calculated one from the Alexandria database", "space_group": "R3m", "cell": {"a": 4.226, "c": 51.842}, "sites": [["Cd", "3a", 0, 0, 0], ["Cd", "3a", 0, 0, 0.1966], ["Cd", "3a", 0, 0, 0.3988], ["Cd", "3a", 0, 0, 0.5955], ["Cd", "3a", 0, 0, 0.7977], ["Se", "3a", 0, 0, 0.6471], ["S", "3a", 0, 0, 0.0494], ["S", "3a", 0, 0, 0.2461], ["S", "3a", 0, 0, 0.4483], ["S", "3a", 0, 0, 0.8472]]}}, "values": {"formation_energy_eV_per_atom": -0.767, "energy_above_hull_meV_per_atom": 7, "cohesive_energy_eV_per_atom": 2.93, "band_gap_eV": 1.16, "gap_is_direct": true, "least_direct_gap_eV": 1.16, "density_g_per_cm3": 4.98, "volume_Å3_per_atom": 25.67, "magnetic_order": "none", "dimensions_of_bonding": 3, "is_polar": true, "nearest_neighbours_Å": {"Cd–S": 2.53, "Cd–Se": 2.61}, "neighbours": {"Cd1": "1 S at 2.53 Å and 3 Se at 2.61 Å [CdSSe₃ tetrahedron, angles 106 to 113°]", "Cd2, Cd3 and Cd5": "4 S at 2.53 to 2.54 Å [CdS₄ tetrahedron]", "Cd4": "3 S at 2.54 Å and 1 Se at 2.64 Å [CdS₃Se tetrahedron]", "Se": "4 Cd (3 at 2.61 and 1 at 2.64 Å)", "S1, S2, S3 and S4": "4 Cd at 2.53 to 2.54 Å"}, "lowest_mixture_of_other_formulas": [{"formula": "CdS", "space_group": "P6_3mc", "share_of_atoms": 0.8, "formation_energy_eV_per_atom": -0.786, "structure_is_from": "the Materials Project"}, {"formula": "CdSe", "space_group": "P6_3mc", "share_of_atoms": 0.2, "formation_energy_eV_per_atom": -0.726, "structure_is_from": "the Materials Project"}], "energy_above_that_mixture_meV_per_atom": 7}, "notes_on_the_results": {"notes": ["Through its 3 Se and 1 S, Cd1 shares corners with 12 Cd (Cd–S/Se–Cd 106 to 113°). Through their 4 S, Cd2, Cd3 and Cd5 each share corners with 12 Cd (Cd–S–Cd 109 to 110°). Through its 1 Se and 3 S, Cd4 shares corners with 12 Cd (Cd–S/Se–Cd 109 to 113°).", "The relaxed crystal is itself among the listed phases, one from Alexandria.", "No moments survive from a start with parallel spins.", "The band gap is direct, at Γ."]}, "run_times": {"relaxation_and_ground_state": ["The learned potential PET-MAD, first guess at the structure, which DFT may not use (10 atoms): 16 s on 4 vCPUs (AMD EPYC).", "r²SCAN+rVV10 single point, 2 runs (10 atoms): 14 s (49 k-points, spin-polarised) and 15 s (196 k-points) on 4 vCPUs.", "r²SCAN+rVV10 relaxation (10 atoms, 49 k-points, 5 steps): 9 s on 4 vCPUs (Intel Xeon 6975P-C).", "r²SCAN+rVV10 single point with band energies, 2 runs (10 atoms, 49 k-points): 9 s (bands at 3 k-points) and 16 s (bands at 28 k-points) on 4 vCPUs (AMD EPYC).", "Together these used 5.3 vCPU-minutes."]}}